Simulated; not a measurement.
{"formula": "C16H9ClF3N3O2", "space_group": "Pc", "property": "refractive index and optical absorption", "method": {"name": "r²SCAN+rVV10 by independent particles, moved to HSE06's gap, without excitons, local fields, phonons or spin–orbit coupling", "program": "dft", "known_error": "In our tests on three crystals of molecules or rare-gas atoms the refractive index was 6 to 9% too high, partly because their relaxed cells are denser than the measured ones."}, "notes": ["Local fields, which are strong in a molecule or a molecular ion, would lower the index most along its bonds, and can halve the birefringence, though they hardly changed a carbonate's.", "The onsets rest on HSE06's gap, which is too narrow in such crystals, and leave out excitons, which lower a real edge and so take back much of that error, or reverse it. In our two tests, that gap lay 0.3 and 0.4 eV above the measured edge of absorption.", "Coordinates of k are in the reciprocal axes of the conventional cell.", "The remaining notes are on the crystal's structure and ground state.", "In a crystal of molecules, the gap in r²SCAN+rVV10 was typically 35 to 45% narrower than by G₀W₀ in our tests."], "caution": "The crystal's structure or ground state is in some doubt; see the notes after the results.", "structure": {"cell": {"a": 10.622, "b": 5.037, "c": 13.647, "beta": 92.39}, "sites": [["C", "2a", 0, 0.0077, 0], ["C", "2a", 0.0162, 0.0643, 0.0994], ["C", "2a", 0.0653, 0.197, 0.4568], ["C", "2a", 0.0976, 0.0912, 0.6567], ["C", "2a", 0.1476, 0.3496, 0.5146], ["C", "2a", 0.1636, 0.2996, 0.6151], ["C", "2a", 0.2401, 0.4763, 0.6777], ["C", "2a", 0.3451, 0.3586, 0.1559], ["C", "2a", 0.4586, 0.4443, 0.5262], ["C", "2a", 0.5028, 0.2948, 0.8737], ["C", "2a", 0.5298, 0.4933, 0.4368], ["C", "2a", 0.5718, 0.2611, 0.7904], ["C", "2a", 0.6256, 0.3143, 0.4163], ["C", "2a", 0.6689, 0.4362, 0.7721], ["C", "2a", 0.696, 0.3505, 0.3344], ["C", "2a", 0.7464, 0.4011, 0.6841], ["H", "2a", 0.0509, 0.2412, 0.3795], ["H", "2a", 0.1094, 0.0536, 0.7348], ["H", "2a", 0.1961, 0.5132, 0.4811], ["H", "2a", 0.4392, 0.1493, 0.0527], ["H", "2a", 0.4269, 0.1574, 0.8875], ["H", "2a", 0.5491, 0.0992, 0.7409], ["H", "2a", 0.6459, 0.1508, 0.4659], ["H", "2a", 0.7721, 0.215, 0.3196], ["H", "2a", 0.9647, 0.2258, 0.1311], ["O", "2a", 0.2942, 0.2831, 0.3023], ["O", "2a", 0.4444, 0.2209, 0.5601], ["N", "2a", 0.2114, 0.4748, 0.2684], ["N", "2a", 0.3765, 0.2145, 0.2325], ["N", "2a", 0.4096, 0.3361, 0.0699], ["Cl", "2a", 0.8951, 0.1969, 0.9286], ["F", "2a", 0.7156, 0.4196, 0.1132], ["F", "2a", 0.7337, 0.1591, 0.6436], ["F", "2a", 0.8703, 0.4367, 0.7064]], "relaxed_in": "r²SCAN+rVV10", "starting_structure": "a measured one from the Crystallography Open Database"}, "values": {"refractive_index_at_long_wavelengths": 1.77, "electronic_permittivity": 3.13, "refractive_index_at_589_nm": 1.82, "refractive_index_at_589_nm_by_polarisation": {"nearly perpendicular to the bc plane": 1.74, "along b": 1.81, "at 9° from c": 1.92}, "birefringence_at_long_wavelengths": 0.154, "birefringence_at_589_nm": 0.175, "abbe_number": 19, "onset_of_direct_absorption_at_1_per_μm_eV": 4.01, "onset_above_band_gap_eV": 0.02, "onset_of_direct_absorption_at_10_per_μm_eV": 4.31, "direct_absorption_at_589_nm_per_μm": 0, "efficiency_of_an_ideal_solar_cell_0.5_μm_thick_by_direct_absorption_percent": 0.0}, "ground_state": {"method": "r²SCAN+rVV10", "program": "dft", "energy_above_hull_meV_per_atom": 353, "magnetic_order": "none"}, "notes_on_the_results": {"notes": ["Every transition is moved up by 0.78 eV, which makes the least direct gap 3.99 eV, as in HSE06. That is also its band gap.", "The transition across r²SCAN+rVV10's least direct gap, at the zone-boundary point k = (0.5, 0.5, 0), is weak: its Kane energy 2|p|²/m is 0.06 eV, as a mean over polarisations. The first transition at that point whose mean Kane energy is 1 eV or more lies 0.52 eV higher.", "The polarisations' onsets lie close together: their spread, from where one reaches 1 per μm to where all do, is 0.04 eV.", "Up to 11 eV, the mean ε₂, smoothed by 0.1 eV, has 6 peaks, of which the lowest in energy and the most prominent are 2.9 at 4.5 eV, 3.8 at 5.3 eV, 3.8 at 6.2 eV and 1.1 at 8.4 eV.", "The remaining notes are on the crystal's structure and ground state.", "The crystal's relaxation moved far from the starting structure.", "Its volume ends 7% smaller than in the measured structure from which it began. The calculation leaves out thermal and zero-point expansion."]}, "run_times": {"this_property": ["HSE06 single point with band energies (68 atoms, 8 k-points, bands at 4 k-points): 48 s on 32 vCPUs (Intel Xeon).", "r²SCAN+rVV10 single point with independent-particle optics (68 atoms, 30 k-points, 299 bands, k·p interpolation between the k-points): 2.9 min on 16 vCPUs (Intel Xeon).", "r²SCAN+rVV10 single point with independent-particle optics (68 atoms, 30 k-points, 1 k-point for the optics, 97 empty bands): 70 s on 16 vCPUs (Intel Xeon).", "Together these used 91 vCPU-minutes."]}}